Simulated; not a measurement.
{"material": "amorphous Si₇₇B₂₃ oxynitride with 77% N", "nominal_atomic_percent": {"B": 9.74, "N": 44.39, "O": 13.26, "Si": 32.61}, "how_its_cells_were_made": "The learned potential PET-MAD-S 1.6 cooled 6 melts of about 98 atoms (starting temperature 3700 to 4200 K) at 100 to 120 K/ps, with its pressure corrected to DFT's, to 45% of their starting temperature, and then to 300 K in a few ps. VASP, in r²SCAN+rVV10 without spin, then relaxed each glass's atoms and volume at 0 K. Springs kept the hot anions from pairing. So fast a quench leaves more disorder than a real glass has, and the composition may really crystallise or unmix.", "cell": "Number 3 of 6. One cell's values scatter about the glass's.", "atoms_in_the_cell": {"B": 10, "N": 44, "O": 13, "Si": 32}, "structure": {"method": "A learned potential's quench, last relaxed in r²SCAN+rVV10 by our DFT code.", "cubic_cell_side_angstrom": 10.229, "positions_angstrom": {"B": [[1.26, 0.15, 4.74], [6.01, 3.67, 9.79], [4.21, 3.73, 5.57], [3.31, 3.38, 9.87], [9.32, 4.15, 3.26], [2.22, 4.01, 1.64], [7.83, 1.18, 6.65], [8.8, 9.13, 7.36], [9.89, 1.87, 4.08], [1.58, 6.36, 1.94]], "N": [[0.33, 7.3, 5.32], [6.48, 2.55, 8.96], [7.78, 2.6, 6.47], [4.96, 3.52, 6.82], [1.06, 1.52, 4.29], [1.69, 9.27, 3.94], [2.78, 0.03, 0.21], [2.01, 6.42, 3.34], [8.88, 0.31, 7.0], [0.83, 1.15, 1.37], [5.13, 8.35, 0.48], [3.94, 5.86, 7.68], [3.95, 5.05, 5.02], [1.7, 5.22, 1.0], [1.15, 10.15, 6.13], [6.94, 4.22, 0.52], [10.01, 3.87, 9.53], [9.02, 8.12, 3.01], [5.25, 7.65, 5.95], [1.11, 5.99, 7.97], [2.73, 7.79, 6.52], [0.25, 2.63, 6.94], [2.38, 7.92, 9.28], [7.44, 8.52, 7.28], [9.04, 0.9, 3.31], [4.61, 3.97, 9.63], [4.57, 9.29, 8.12], [3.45, 1.15, 2.86], [2.8, 2.91, 0.88], [0.82, 7.54, 1.84], [6.87, 10.06, 9.51], [9.47, 3.23, 4.4], [6.33, 0.78, 6.76], [10.12, 9.17, 10.22], [9.91, 6.68, 10.0], [4.19, 10.01, 5.23], [7.06, 9.42, 4.66], [2.23, 3.78, 3.09], [0.83, 1.15, 8.79], [10.11, 8.48, 7.64], [9.38, 3.46, 2.0], [8.44, 1.82, 0.45], [2.49, 3.51, 8.65], [4.09, 8.3, 2.97]], "O": [[7.92, 7.8, 0.52], [3.53, 2.64, 5.12], [7.22, 9.86, 1.88], [1.43, 4.87, 5.52], [4.87, 5.85, 1.67], [5.92, 1.44, 3.89], [6.6, 7.43, 2.67], [9.23, 5.02, 6.5], [7.66, 6.77, 5.02], [5.65, 1.45, 1.07], [5.13, 3.46, 2.53], [9.28, 5.54, 3.34], [7.0, 5.1, 3.15]], "Si": [[0.84, 2.88, 8.55], [6.0, 4.72, 1.96], [5.08, 7.45, 2.02], [4.19, 6.37, 6.06], [6.78, 8.91, 0.58], [8.65, 3.56, 0.45], [3.38, 9.51, 3.68], [5.12, 1.87, 2.54], [0.46, 7.93, 9.16], [0.26, 0.93, 7.21], [6.27, 9.62, 8.01], [2.37, 5.08, 4.2], [5.83, 0.3, 5.03], [1.01, 8.46, 6.31], [0.39, 5.85, 6.31], [4.1, 8.87, 6.51], [9.49, 1.69, 1.81], [2.5, 2.32, 3.9], [0.97, 0.18, 10.19], [3.74, 8.97, 9.76], [3.98, 4.22, 8.07], [6.9, 1.38, 10.17], [6.92, 8.0, 5.69], [6.25, 2.53, 7.28], [0.78, 7.71, 3.57], [9.54, 7.86, 1.08], [8.11, 9.61, 3.25], [9.25, 3.46, 6.08], [7.89, 6.55, 3.39], [2.55, 1.29, 1.33], [2.59, 6.82, 8.04], [0.64, 5.36, 9.76]]}}, "density": {"method": "The volume that VASP's r²SCAN+rVV10 gave after the learned potential's quench.", "known_error": "It was 4% from the measured density (root mean square) in 45 oxide glasses and dense films.", "g_per_cm3": 2.84}, "thermal_conductivity": {"method": "Calculated by the harmonic theory of Allen and Feldman, in r²SCAN+rVV10 without spin, by our plane-wave PAW DFT code. That relaxed the cell's atoms again at its volume, to 0.003 eV/Å, and found its force constants by perturbation theory, at 500 eV and Γ. They were interpolated to 4×4×4 wavevectors, with the long-ranged forces of the Born charges. A mode's diffusivity sums its couplings to the others by the heat flux, and we gave that sum's delta function a Gaussian's standard deviation of 2 meV, which is four spacings of the lower half of the modes. The modes have Bose–Einstein statistics, and the structure is frozen at every temperature. Anharmonicity, the long free paths of sound waves, any electrons' heat and a film's interfaces are left out.", "known_error": "It usually reads low, and it failed its check on films. For about 55 bulk oxide glasses at room temperature, it gave a median 0.8 of the measured value, and 0.65 to 1.1 for eight in ten. About a quarter of those were measured as diffusivities, which we multiplied by our own heat capacities. For 19 oxide and nitride films the median was 0.8 too, but that range was 0.5 to 1.6, and it predicted the changes between one laboratory's films no better than assuming none. In–Zn and In–Ga–Zn oxides read 0.45 to 0.75, and no oxide of Hf or Zr could be checked. Other temperatures are nearly unchecked, and the cold values can be much lower still, as Si₃N₄'s was at 100 K.", "cautions": ["Some of these results are doubtful; see the notes after them."], "at_300_k_w_per_m_k": 1.25, "along_x_y_and_z_at_300_k_w_per_m_k": [1.16, 1.32, 1.28], "by_temperature_w_per_m_k": {"100 K": 0.456, "150 K": 0.733, "200 K": 0.953, "250 K": 1.12, "300 K": 1.25, "400 K": 1.43, "500 K": 1.54, "600 K": 1.61}, "notes_on_the_results": {"cautions": ["In this cell, halving or doubling the Gaussian changes the value at 100 K by 18%."]}}, "dielectric_response": {"method": "Perturbation theory in r²SCAN+rVV10 by our DFT code, on a shifted 2×2×2 mesh, with the ions' part from the harmonic modes at Γ. One soft mode can dominate that part in a cell.", "known_error": "These weren't themselves checked against measurements. In 356 oxide cells both constants were a median 2% above those of a method in VASP, whose static constant erred by about 25% against measured oxides. That one was 1.6 to 1.8 times too high for five of nine films with much La or Zr, and only 0.4 to 0.6 of the four highest measured constants, those of Nb₂O₅, SrTa₂O₆, LaLuO₃ and a bismuth borate.", "electronic_dielectric_constant": 3.69, "static_dielectric_constant": 7.64, "mean_born_charges_e": {"B": 2.09, "N": -2.31, "O": -1.95, "Si": 3.32}}, "run_times": ["r²SCAN+rVV10 relaxation, perturbation theory with a field and Allen–Feldman sums in our DFT code (99 atoms): 304 s on 16 vCPUs (AMD EPYC)."]}